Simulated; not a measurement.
{"formula": "Ca3V5O12", "space_group": "C2/c", "property": "Bader charges", "method": {"name": "r²SCAN+U (U = 1 eV on V), with Bader's analysis of the density", "program": "our DFT code", "known_error": "In our tests on over 100 crystals, our DFT code's and VASP's mean charges of an element differed by 0.01 e in the median, and by about 0.3 e at most, in perchlorates, where our DFT code's match a calculation with all the electrons."}, "notes": ["Sites are numbered by element in the order of the structure's list, and are given only where an element's atoms differ by 0.05 e or more.", "A Bader charge is not an oxidation state: in a salt it's usually smaller, and in an alloy it also counts how the atoms share the space.", "Our own script averages the atoms' charges, and gives any maximum of the density on a bond between two like atoms of a non-metal or metalloid to those atoms.", "The remaining notes are on the crystal's structure and ground state.", "The crystal's structure is within 0.1 Å of space group R-3c.", "In our tests on oxides, the gap in r²SCAN with a U missed measured ones by 0.5 eV on average, and was about as often too wide as too narrow.", "r²SCAN+U can choose the wrong magnetic order, or give one to a crystal that really has none.", "With a U, an order of the d orbitals can distort a crystal far more than it really does."], "values": {"mean_charges_e": {"Ca": 1.61, "V": 2.05, "O": -1.26}, "charges_of_unlike_sites_e": {"V1": 1.99, "V2": 1.99, "V3": 1.99, "V4": 1.99, "V5": 2.09, "V6": 2.09, "V7": 2.09}, "mean_basin_volumes_Å3": {"Ca": 11.4, "V": 8.2, "O": 13.7}}, "structure": {"cell": {"a": 12.415, "b": 17.54, "c": 10.746, "beta": 125.07}, "sites": [["Ca", "4e", 0, 0.125, 0.25], ["Ca", "4e", 0, 0.625, 0.25], ["Ca", "8f", 0.0629, 0.1877, 0.625], ["Ca", "8f", 0.1873, 0.4377, 0.3747], ["V", "4a", 0, 0, 0], ["V", "4b", 0, 0.5, 0], ["V", "4c", 0.25, 0.25, 0], ["V", "4d", 0.25, 0.25, 0.5], ["V", "8f", 0.0639, 0.3132, 0.1251], ["V", "8f", 0.1876, 0.0622, 0.8765], ["V", "8f", 0.2496, 0.126, 0.2507], ["O", "8f", 0.0088, 0.4092, 0.1197], ["O", "8f", 0.0606, 0.244, 0.4197], ["O", "8f", 0.0831, 0.1036, 0.1015], ["O", "8f", 0.0899, 0.2903, 0.9814], ["O", "8f", 0.1103, 0.0104, 0.4181], ["O", "8f", 0.1319, 0.4492, 0.6959], ["O", "8f", 0.1368, 0.0578, 0.6827], ["O", "8f", 0.1428, 0.159, 0.8816], ["O", "8f", 0.1442, 0.457, 0.9788], ["O", "8f", 0.1793, 0.3007, 0.7952], ["O", "8f", 0.2101, 0.3113, 0.3134], ["O", "8f", 0.2305, 0.149, 0.4008]], "relaxed_in": "r²SCAN+U (U = 1 eV on V)", "starting_structure": "a calculated one from the Alexandria database"}, "ground_state": {"method": "r²SCAN+U", "program": "our DFT code", "energy_above_hull_meV_per_atom": 0, "magnetic_order": "ferromagnetic"}, "notes_on_the_results": {"notes": ["The remaining notes are on the crystal's structure and ground state.", "The crystal's relaxation began in space group Ia-3d with 80 atoms in the primitive cell, and didn't keep that symmetry."]}, "run_times": {"this_property": ["Our DFT code, r²SCAN+U single point with Bader charges (80 atoms, 45 k-points, spin-polarised): 7.8 min on 16 vCPUs (AMD EPYC)."]}}